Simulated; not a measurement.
{"formula": "Tl2Ru2O7", "space_group": "Fd-3m", "property": "altermagnetism and spin splitting", "method": {"name": "r²SCAN", "program": "dft", "known_error": "Its classing of a given order agreed with a second analysis for all 137 antiferromagnets in our tests, and r²SCAN overstated the largest splitting by 40% in the one metal that we set against photoemission (Yang et al., arXiv:2405.12575)."}, "notes": ["These values belong to the calculated collinear order, which may well not be the real one, and another order would have others.", "The remaining notes are on the crystal's structure and ground state.", "The magnetic orders were compared without spin–orbit coupling, which is strong on Ru, and can change which is lowest.", "r²SCAN can choose the wrong magnetic order, or give one to a crystal that really has none."], "caution": "The crystal's structure or ground state is in some doubt; see the notes after the results.", "values": {"is_altermagnet": true, "largest_spin_moment_within_a_sphere_μB": 1.11, "wave_type": "d", "mean_splitting_in_the_top_1_eV_of_filled_states_eV": 0.068, "mean_splitting_in_the_bottom_1_eV_of_empty_states_eV": 0.082, "largest_splitting_in_those_filled_states_eV": 0.447, "is_clearly_below_other_sorts_of_order": null}, "structure": {"origin_choice": 2, "cell": {"a": 10.217}, "sites": [["Tl", "16c", 0, 0, 0], ["Ru", "16d", 0.5, 0.5, 0.5], ["O", "8a", 0.125, 0.125, 0.125], ["O", "48f", 0.4244, 0.125, 0.125]], "relaxed_in": "r²SCAN", "starting_structure": "a calculated one from the Materials Project"}, "ground_state": {"method": "r²SCAN", "program": "dft", "energy_above_hull_meV_per_atom": 0, "magnetic_order": "antiferromagnetic", "kind_of_order_is_decided_in_this_method": false}, "notes_on_the_results": {"notes": ["In the calculated order, spins are opposed in 2/3 of the Ru–Ru pairs at 3.61 Å. The real crystal's pattern can be another.", "It is an altermagnet, of d-wave type. No translation or inversion takes one spin's atoms to the other's, but a fourfold screw rotation does. So the two spins' bands are split, with a sign that changes across two surfaces through Γ. Of the orders that were searched, the best that isn't an altermagnet lies 2.5 meV per Ru higher. An order that alternates from cell to cell is no altermagnet. For each of the 3 distinct ways to double the cell, the one that is most like this order was also run, with no atom moved from this order's own relaxed structure. The lowest of those, which alternates across the (111) planes, lies 11 meV per Ru higher. The energy that is given for the best other order counts the lowest of the doubled cells too.", "The splittings leave out spin–orbit coupling, and are between each band and the same band of the other spin at its k-point. A mean splitting is over a mesh of 251 k-points that is skewed to keep off the planes where symmetry allows no splitting. The largest splitting found in the top 1 eV of the filled states is 0.45 eV, between −0.94 and −0.49 eV from the valence top, at a point near k = (0.4, 0.38, 0.16). Bands are paired in order of energy, which understates a splitting where they cross. Here k is in the reciprocal axes of the conventional cell.", "The remaining notes are on the crystal's structure and ground state.", "The magnetic order is undecided, since the states that were compared may fill their orbitals differently.", "In its magnetic order, a distortion shifts atoms by up to 0.03 Å, which is averaged out in the structure that is given.", "Without a U, the gap in r²SCAN of a compound with moments on an open d shell can be several times too narrow."]}, "run_times": {"this_property": ["r²SCAN single point with band energies (22 atoms, 5×5×5 k-mesh, bands at 125 k-points, spin-polarised): 38 s on 16 vCPUs (Intel Xeon).", "r²SCAN single point (22 atoms, 4×4×4 k-mesh, spin-polarised): 15 s on 4 vCPUs (AMD EPYC 9R45).", "r²SCAN single point, 3 runs (44 atoms, 32 k-points, spin-polarised): 22 to 30 s each on 16 vCPUs (AMD EPYC), summing to 77 s.", "Together these used 32 vCPU-minutes."]}}